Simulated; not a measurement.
{"formula": "ZnScCrS4", "space_group": "Imma", "property": "surface energy and band edges", "of": {"face": "(0 0 1)", "termination": "half a plane of Cr2S4, with Zn at 1.31 Å beneath it as cut"}, "method": {"name": "r²SCAN on a slab, with HSE06 for the band edges that are marked so", "program": "dft"}, "notes": ["The cut leaves half of one plane on each side, and a face that ends in a whole plane can have very different values.", "The cut breaks 11.4 Cr–S (2.43 to 2.45 Å) and 7.6 Sc–S (2.57 Å) bonds per nm², for the two new faces together.", "The slab is bare and stoichiometric. A learned potential (PET-OMat) chose its cut and starting positions, from which r²SCAN relaxed it, with its middle held.", "The remaining notes are on the crystal's structure and ground state.", "r²SCAN can choose the wrong magnetic order, or give one to a crystal that really has none."], "caution": "Some of these results are doubtful; see the notes after them.", "values": {"surface_energy_J_per_m2": null, "ionisation_energy_eV": null, "electron_affinity_eV": null}, "structure": {"cell": {"a": 7.238, "b": 7.263, "c": 10.244}, "sites": [["Zn", "4e", 0, 0.25, 0.6281], ["Sc", "4c", 0.25, 0.25, 0.25], ["Cr", "4a", 0, 0, 0], ["S", "8h", 0, 0.0058, 0.237], ["S", "8i", 0.2279, 0.25, 0.9999]], "relaxed_in": "r²SCAN", "starting_structure": "a calculated one from the Alexandria database", "slab": {"atoms": 84, "thickness_A": 30.7, "surface_cell": {"a": 7.24, "b": 7.26, "gamma": 90.0}}}, "ground_state": {"method": "r²SCAN", "program": "dft", "energy_above_hull_meV_per_atom": 30, "magnetic_order": "antiferromagnetic"}, "notes_on_the_results": {"notes": ["The slab, or the cell that it's set against, may not have kept the crystal's state of spins and orbitals, since the slab has under a quarter of that cell's gap. So its figures are unreliable, and none is given as a value.", "The remaining notes are on the crystal's structure and ground state.", "Without a U, the gap in r²SCAN of a compound with moments on an open d shell can be several times too narrow."], "on_the_method": {"known_error": "None applies, since it gives no value."}}, "run_times": {"this_property": ["The learned potential PET-OMat, first guess at the structure, which DFT may not use (28 atoms): 11 s on 4 vCPUs (Intel Xeon).", "The learned potential PET-OMat, screening and relaxations of candidate slabs, 4 runs: from 62 s (at most 96 atoms, 1 face) to 4.0 min (at most 200 atoms, 5 faces) on 16 vCPUs (AMD EPYC), summing to 8.8 min.", "r²SCAN relaxation in a fixed cell, 8 runs (spin-polarised, cell with vacuum): from 52 s (56 atoms, 4 k-points, 7 steps) to 7.8 min (84 atoms, 25 k-points, 4 steps) on 16 vCPUs, summing to 23 min.", "r²SCAN single point, 17 runs (spin-polarised): from 9 s (28 atoms, 3×3×3 k-mesh) to 20 min (84 atoms, 64 k-points, cell with vacuum) on 16 vCPUs, summing to 57 min.", "r²SCAN single point (28 atoms, 20 k-points, spin-polarised): 68 s on 4 vCPUs (Intel Xeon).", "r²SCAN single point with band energies (84 atoms, 4 k-points, bands at 14 k-points, spin-polarised, cell with vacuum): 6.9 min on 16 vCPUs (Intel Xeon).", "r²SCAN single point with band energies (28 atoms, 18 k-points, bands at 1 k-point, spin-polarised): 26 s on 4 vCPUs (Intel Xeon).", "HSE06 single point with band energies (28 atoms, 18 k-points, bands at 2 k-points, spin-polarised): 45 s on 16 vCPUs (AMD EPYC).", "HSE06 single point, 3 runs (56 atoms, spin-polarised, cell with vacuum): from 5.8 min (6 k-points) to 8.1 min (9 k-points) on 16 vCPUs, summing to 20 min.", "Together these used 31 vCPU-hours.", "These runs were for 5 cuts of its faces together."]}}